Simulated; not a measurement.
{"formula": "RbCoPuCl6", "space_group": "P312", "property": "magnetic ordering temperature, exchange couplings and magnons", "method": {"name": "r²SCAN+U (U = 2.3 eV on Co and 1 eV on Pu) fit to collinear orders' energies, with a classical Monte Carlo", "program": "The DFT code and UppASD 6.0.2", "known_error": "On oxides and fluorides with a U it was mostly too low, and came within a quarter of the measured ordering temperature for 7 of 9 in our first test but only 1 of 11 in a second, where it gave 0.1 to 2 times the measured one, and it was far too high for a ferromagnetic iodide."}, "notes": ["These values belong to the calculated collinear order, which may well not be the real one, and another order would have others.", "The couplings are from the energies of collinear orders, with the relaxed crystal held. 13 runs were made, in cells of up to 18 atoms. The k-meshes have 16 to 64 points. The order's distortion, which is averaged out of the structure, is left out of these runs too. It lowers the calculated order, so the model can understate that order's stability and its ordering temperature.", "The Curie–Weiss temperature is much rougher than an ordering temperature, and can have the wrong sign where couplings compete.", "With a U the couplings and magnons may still be too strong. Classical spins order too low, which can hide that in the temperature.", "The remaining notes are on the crystal's structure and ground state.", "In our tests on five chlorides and bromides, the gap in r²SCAN with a U was up to 1.5 eV too narrow.", "With spin–orbit coupling a gap in r²SCAN+U is usually too narrow, so it needn't be nearer the real one than the gap without.", "r²SCAN+U can choose the wrong magnetic order, or give one to a crystal that really has none."], "caution": "Some of these results are doubtful; see the notes after them.", "structure": {"cell": {"a": 6.796, "c": 7.236}, "sites": [["Rb", "1a", 0, 0, 0], ["Co", "1d", "1/3", "2/3", 0.5], ["Pu", "1f", "2/3", "1/3", 0.5], ["Cl", "6l", 0.029, 0.3775, 0.6986]], "relaxed_in": "r²SCAN+U (U = 2.3 eV on Co and 1 eV on Pu)", "starting_structure": "a calculated one from the Alexandria database"}, "values": {"curie_temperature_K": null}, "ground_state": {"method": "r²SCAN+U", "program": "dft", "energy_above_hull_meV_per_atom": 41, "magnetic_order": "ferrimagnetic", "kind_of_order_is_decided_in_this_method": false}, "notes_on_the_results": {"notes": ["Because of the f moments of Pu, none of the figures below is given as a value.", "They are fitted to E = −Σ J e·e over pairs of unit vectors, so a positive J favours parallel spins. There are 6 couplings, out to 7.8 Å, which take in those of longer bonds. Of the couplings, 3 are too small to tell from none, and taken as none. The fit misses the energies by 0.00 meV per spin, where those energies span 4.8 meV per spin. The spins are Co 3.0 and Pu 5.0 μB, by the orders' net moments. Spin–orbit coupling is left out, and the functional describes the f moments of Pu badly, so what follows may be far from the truth.", "The chief couplings in meV, each with the first atom's number of such neighbours and how their spins lie: Co–Pu −1.61 (3 at 3.92 Å, opposed), +0.01 (3 at 7.85 Å, opposed); Co–Co −0.02 (6 at 6.80 Å, parallel).", "All of one atom's couplings add up to: Co +4.68, Pu +4.79 meV. In such a sum each counts as positive where it favours this order. In the model, parallel spins lie 4.8 meV per spin above this order, with the structure held.", "In the model this order is stable against every small turn, so no spiral, canting or other order lies lower.", "In a classical Monte Carlo (UppASD) it orders at 6.5 K, against 18 K in mean field. In one direction its order has next to no stiffness, since its layers or chains are hardly coupled or since couplings cancel, and a lone layer or chain of such spins never quite orders. So the Monte Carlo's figure is only an estimate: the temperature at which the order spreads across the finite sample that was simulated, or across one of its layers. Whether and where the real crystal orders would depend on its anisotropy and on quantum fluctuations, which are left out. The Curie–Weiss temperature is −16 K for these classical spins. In a ferrimagnet the Curie–Weiss temperature describes only the susceptibility far above the transition, and says little about the transition itself.", "Magnons, by UppASD's linear spin-wave theory without anisotropy: their band is 3.1 meV wide, and some spins twist almost freely, at least in one direction, so no stiffness is given for the long waves.", "With the same couplings, quantum spins that all had one S would have mean-field and Curie–Weiss temperatures (S + 1)/S times as large as these classical ones. But the model's moments differ in size, and if the real spins do too, no such factor holds.", "The remaining notes are on the crystal's structure and ground state.", "The ground state's moments on plutonium are the spins alone, without the orbital moments that spin–orbit coupling brings. The real moments on plutonium, and their order, may be quite different, or they may vanish.", "The magnetic order is undecided, since the lowest states are too close to rank with confidence.", "An order of the f orbitals shifts atoms by up to 0.02 Å, which is averaged out in the structure that is given."]}, "run_times": {"this_property": ["r²SCAN+U single point, 9 runs (spin-polarised): from 2.4 min to 6.0 min (both of those: 18 atoms, 32 k-points) on 4 vCPUs (Intel Xeon), summing to 36 min.", "r²SCAN+U single point, 4 runs (18 atoms, 24 k-points, spin-polarised): 97 s to 1.9 min each on 16 vCPUs (Intel Xeon), summing to 6.9 min.", "UppASD, classical Heisenberg Monte Carlo temperature scan with the model's ground state and spin waves (2 spins and 9 couplings per cell, supercells of some thousands of spins): 71 s on 16 vCPUs (AMD EPYC).", "Together these used 4.5 vCPU-hours."]}}